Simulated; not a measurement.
{"formula": "Ta4AlC3", "space_group": "P6_3/mmc", "property": "relaxed structure and ground state", "method": {"name": "vdW-DF3-opt2", "program": "VASP 6.6.1", "in_general": "The crystal is relaxed with density functional theory in VASP, a plane-wave PAW code, using vdW-DF3-opt2, a nonlocal van der Waals functional, with spin. DFT starts from a learned potential's guess (PET-MAD or PET-OMat) where that lies near the starting structure, and from the starting structure too where the guess goes far. A few collinear magnetic orders are tried wherever a moment survives, and the relaxation keeps the starting symmetry unless such an order lowers it. All this is at 0 K, for perfectly ordered crystals, without zero-point energy, spin–orbit coupling or a Hubbard U. VASP gives the energies, forces and stresses, and our own optimiser moves the atoms and the cell, with the stress corrected for the finite cutoff.", "caveats": ["Two forms have this group. This is α, of the Ti₄AlN₃ type, and β is calculated apart."]}, "values": {"volume_Å3_per_atom": 12.76, "density_g_per_cm3": 12.8, "formation_energy_eV_per_atom": -0.641, "band_gap_eV": 0.0, "magnetic_order": "none"}, "structure": {"cell": {"a": 3.125, "c": 24.145}, "sites": [["Ta", "4e", 0, 0, 0.1575], ["Ta", "4f", "1/3", "2/3", 0.0552], ["Al", "2c", "1/3", "2/3", 0.25], ["C", "2a", 0, 0, 0], ["C", "4f", "1/3", "2/3", 0.6081]], "relaxed_in": "vdW-DF3-opt2", "starting_structure": "a measured one from the Crystallography Open Database", "before_relaxation": {"space_group": "P6_3/mmc", "cell": {"a": 3.112, "c": 24.111}, "sites": [["Ta", "4e", 0, 0, 0.158], ["Ta", "4f", "1/3", "2/3", 0.0548], ["Al", "2c", "1/3", "2/3", 0.25], ["C", "2a", 0, 0, 0], ["C", "4f", "1/3", "2/3", 0.6079]]}}, "measured": ["Measured at an unlisted temperature: a = 3.112 Å and c = 24.111 Å (Etzkorn et al., Inorganic Chemistry, 2007; COD 4307746). The relaxed volume is 1.0% larger. In the measured cell, the relaxed fractional coordinates put every atom within 0.02 Å of its measured place."], "notes_on_the_results": {"notes": ["Relaxed Ta₄AlC₃: space group P6_3/mmc, 16 atoms in the primitive cell, 12.76 Å³ per atom, 12.80 g/cm³", "Neighbours: Ta1 has 3 C at 2.16 Å, 3 Al at 2.87 Å and 9 Ta (3 at 3.06 and 6 at 3.12 Å). Ta2 has 6 C (3 at 2.21 and 3 at 2.24 Å) and 12 Ta (3 at 3.06, 6 at 3.12 and 3 at 3.22 Å) [TaC₆ octahedron]. Al has 6 Ta at 2.87 Å and 6 Al at 3.12 Å [anticuboctahedron]. C1 has 6 Ta at 2.24 Å. C2 has 6 Ta (3 at 2.16 and 3 at 2.21 Å).", "Formation energy: −0.641 eV per atom, from bcc Ta (space group Im-3m), fcc Al (space group Fm-3m) and graphite (space group P6_3/mmc).", "Magnetism: no moments. No lower state came from starting with parallel spins.", "Band gap (vdW-DF3-opt2): none, so it is a metal. The density of states at the Fermi level, averaged over about 0.1 eV, is 0.35 per eV per atom."]}, "run_times": {"this_calculation": ["VASP, vdW-DF3-opt2 single point, 4 runs (16 atoms): from 40 s (36 k-points, spin-polarised, light settings) to 3.4 min (200 k-points, spin-polarised, light settings) on 32 vCPUs, summing to 7.9 min.", "The learned potential PET-OMat, finite-difference Hessian to precondition DFT's relaxation, 2 runs (16 atoms): 10 to 11 s each on 4 vCPUs.", "VASP, vdW-DF3-opt2 relaxation, 2 runs (16 atoms): 4.4 min (200 k-points, 4 steps) and 5.2 min (338 k-points, 3 steps) on 32 vCPUs.", "VASP, vdW-DF3-opt2 single point with band energies (16 atoms, 338 k-points, bands at 90 k-points): 3.4 min on 32 vCPUs (AMD EPYC).", "Together these used 11 vCPU-hours."]}}